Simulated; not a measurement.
{"title": "A matched pair for the selective deposition of Ru: RuO₄, with OctSH as the inhibitor, on Ru(0001) and on SiOCH", "precursor": "RuO₄ [ruthenium tetroxide]", "inhibitor": "OctSH [1-octanethiol]", "co-reactant": "H₂ [hydrogen]", "series": ["Selective deposition: RuO₄ [ruthenium tetroxide], after each inhibitor, on two surfaces. The first is bare Ru(0001), and the second is methylated amorphous SiO₂ (a model of SiOCH), with 2.8 Si–CH₃ and 1.4 OH per nm²"], "method": "Plane-wave PAW DFT, on periodic slabs. Learned potentials quenched any glass and proposed the poses and paths, and r²SCAN+rVV10 refined the lowest, so it gives the structures, bond lengths and charges. The other functionals' energies are single points on those structures, with hybrids only where the slab has a gap. A lower pose or path may exist, and only a few sorts of first reaction were searched. On a layer those were up to three sorts at what is left of the surface, and one attack on the inhibitor.", "known_errors": "Such calculations failed our test of whether they predict a measured selectivity. A kinetic rule, which we fixed beforehand, turned their energies into a call of growth on one surface, on the other, or with no selectivity. It was right for 22 of 50 published cases (44%), where always saying “no selectivity” is right for 25. Of the 25 selective cases it got 6 and had 3 backwards, and it called 9 of the other 25 selective. Where all the functionals agreed it was right for 19 of 38. On 24 further cases it got 11, as does that same guess. This tests the slabs, the energies and that rule together, and says nothing of any one energy's accuracy. The simpler comparisons of rates that are given here weren't tested themselves, and neither they nor the methods' agreement should be read as a forecast of whether or where a film grows. Each surface is one small, ideal patch, which is taken to stay as it is. A rate is that of the most reactive site that was found, however scarce, so a face with few such sites can seem as reactive as one with many. Steps, grain boundaries, dirt, later reactions, the precursor's decomposition in the gas and the growth of nuclei are left out, so a ratio of first steps' rates isn't a film's selectivity. This method's transition states missed our check against measurements: r²SCAN+rVV10 put 18 of 19, mostly of small molecules on silicon and metals, lower against the gas than experiments do, and was off by 0.38 eV on average (76% of their mean size, or 3.7 decades in a rate at 250 °C), and rev-vdW-DF2 by 0.30 eV (59%). A second check judged r²SCAN+rVV10's mean errors by pass marks that we fixed beforehand. Its measurements are mostly of small molecules, and its desorptions mostly of weakly bound ones, near 200 K. The 55 free-energy barriers to desorption from metals were 22% off, mostly too high, which passes, but is no better than guessing one value for all (rev-vdW-DF2 was 30% off, mostly too low, and misses). Without Au and Ag r²SCAN+rVV10's error is 32%, which would miss. The 31 on bare oxides and graphite were 18% off, which passes (rev-vdW-DF2 was 29% off, and misses). The 20 prefactors of desorption were 1.5 decades off, mostly too high, which only just passes, but is no better than guessing one value for all. The 16 free-energy barriers to a first reaction on metals were 26% off, mostly too low, which misses (rev-vdW-DF2 was 26% off, mostly too low, and misses). The 14 free-energy barriers to a layer's decomposition on metals were 51% off, mostly too high, which misses, and is no better than guessing one value for all (rev-vdW-DF2 was 50% off, and misses). The worst was four times too high, in a perfect layer that left its fragments no free site, and 3 more layers gave no value. The 10 chances that a precursor reacts at a collision were 4.2 decades off, too high in 8, which misses, and is no better than guessing one value for all (rev-vdW-DF2 was 4.0 decades off, too high in 8, and misses). About half of those references are our estimates from the dose that saturates a face, whereas the calculation is for its best site. The 12 chances that H₂ or CH₄ reacts at a collision with a metal were 1.6 decades off, too high in 12, which passes (rev-vdW-DF2 was 1.0 decades off, too high in 10, and passes). The 43 full layers' densities were 27% off, which misses. On metals the outcome was right for 42 of 43 molecules that react on heating, and 18 of 27 that leave whole, which misses. Another 5 of its slowest cases hadn't ended. No rate was checked for a precursor of Mo, Ru or Hf, on a native oxide, or for any precursor on a layer. The SiOCH slab may not be in its lowest form. ", "definitions": "Energies are electronic ones, in eV, with no zero-point term. A binding energy, a top and a reaction energy count from the surface and the molecule apart, and are negative where they lie lower. A reaction's top is its highest saddle, or what stands in for one, and its products may lie higher still. Its barrier is that top above the whole molecule's bound state, as it's given. No barrier was searched between that state and the gas or a path's start, so the desorption barrier is taken as the binding's size. A reaction's values are those of the site where its path was followed, and its product may lie lower at another. A table of the fastest reaction's rates takes each method's own fastest at each temperature. But on a layer each reaction's way in from the gas was followed too, and gives the top where it's the harder step. A layer's loss counts from the intact layer, with any co-reactant apart. It's that of one of the better-held molecules, so a weaker one may go sooner, and the last ones later. A method that has no value for it is given r²SCAN+rVV10's in the fates. Those and the uptakes are a freshly dosed layer's, before any co-reactant. A star marks what is bound to the surface, and ·H a molecule or ligand that has taken up a hydrogen.", "rates": {"about": "Rates are by transition-state theory, from each named method's energies on r²SCAN+rVV10's structures, with a value for each temperature. The spread is the range of the methods' logarithms. rev-vdW-DF2 and optB88-vdW are close kin, so their agreement shows little. Gases are ideal, with their translation, rigid rotation, symmetry number and spin. Calculated vibrations are r²SCAN+rVV10's harmonic ones, of the whole molecule and of the surface's light atoms that it engages. A small imaginary one counts as real, and any under 50 cm⁻¹ is raised to that. Vibrations from the clean face are r²SCAN+rVV10's harmonic ones for the same sort of state without the inhibitor, so they leave out any entropy that crowding takes. Estimated vibrations come from a rule of ours, which turns a gas's rigid motions into soft vibrations and is fitted to calculated ones, so their prefactors are only typical ones. On 919 calculated states, most of them outside that fit, it misses the free energy's thermal part by 12% on average (about 13-fold in a rate at 280 °C), and by far more with bulky ligands, so it's shifted to match a like calculated state where there is one. Every site is taken to cover 0.2 nm², to match the calculated one, to ignore its neighbours and to trap each molecule that strikes it while it's empty. Desorption follows from that by detailed balance. “At once” marks a constant over kT/h, about 10¹³ s⁻¹, where this theory fails and no spread is given. A reaction's rate is how fast an unreacted site is converted for good, if that were its only reaction. A product can fall back until its by-product leaves, or until a further step uses it up, which is assumed to take a second. Only the time that a site spends unreacted is counted, unless a reaction's note says otherwise, so a rate can exceed that step's. A reaction with no barrier, whose product lies below the bound molecule, is taken straight from the gas, with no wait as that molecule, so its rate is an upper limit. A layer's group that leaves as a molecule counts as lost only once it's in the gas. An H atom that splits off an arriving molecule on a metal is assumed not to return. The rate includes the wait for a molecule, so it can't exceed the collisions, and methods that all reach that limit may still differ on the barrier. Tunnelling, other conformers and a weakly bound molecule's free gliding are left out, so the spread isn't the whole error. These are single steps on an ideal face, and not rates of growth.", "celsius": [150, 250, 350], "pressures_Pa": {"precursor": 10, "inhibitor": 100, "co-reactant": 100}}, "surfaces": {"Ru(0001)": {"is": "bare Ru(0001)", "work_function_eV": {"r²SCAN+rVV10": 5.15}}, "SiOCH": {"is": "methylated amorphous SiO₂ (a model of SiOCH), with 2.8 Si–CH₃ and 1.4 OH per nm²", "note": "This is one patch of 1.5 nm² of one glass, whose sites differ from each other and from other patches'. It has strained small rings, and hollows about 5 Å deep. Its methyls are all on top, where a real low-k film also has them inside, and often pores.", "slab's_band_edges_from_the_vacuum_eV": {"r²SCAN+rVV10": {"highest_filled": -7.73, "lowest_empty": -1.43}, "HSE06-D3(BJ)": {"highest_filled": -8.57, "lowest_empty": -1.24}}}}, "precursor_on_the_clean_surfaces": {"Ru(0001)": {"cell": "1.01 nm², 64 atoms before the gas, 3×3 k-points and 540 eV", "doubts": ["Some of these results are doubtful; see the notes after them."], "whole_molecule": {"held_by": "9 bonds between its O and the face's Ru and 1 bond between its Ru and the face's Ru", "shortest_distances_Å": {"its O to the face's Ru": 2.13, "its Ru to the face's Ru": 2.78}, "its_most_stretched_bond": "Ru–O, by 17%", "bader_charge_of_the_bound_molecule_e": -1.9, "binding_energy_eV": {"r²SCAN+rVV10": -4.76, "rev-vdW-DF2": -4.09, "optB88-vdW": -4.15, "spread": "0.67 eV (14%)"}, "vibrations": "calculated", "desorption": {"log10_prefactor_per_second_at_250_C": 16.8, "log10_rate_constant_per_second": {"r²SCAN+rVV10": [-39.2, -28.5, -21.2], "rev-vdW-DF2": [-31.1, -21.9, -15.7], "optB88-vdW": [-31.9, -22.5, -16.2], "spread": [8.1, 6.6, 5.5]}}}, "fastest_reaction_by_r²SCAN+rVV10_at_250_C": {"equation": "RuO₄ → RuO₃* + O*", "doubts": ["Some of these results are doubtful; see the notes after them."], "sort": "scission of its Ru–O bond", "lengths_at_its_top_Å": {"Ru–O, parting": 2.31}, "bader_charge_of_the_gas's_atoms_at_its_end_e": -2.4, "reaction_energy_eV": {"r²SCAN+rVV10": -5.64, "rev-vdW-DF2": -4.83, "optB88-vdW": -4.86, "spread": "0.81 eV (14%)"}, "vibrations": "calculated", "notes_on_the_results": {"doubts": ["One of its bonds parts where no saddle was located, so its saddle is that of another stage.", "Its reaction energy is that of a lower form of the product, to which no way was calculated."]}}, "notes_on_the_results": {"doubts": ["The search for poses also met a reacted state (RuO₄ → RuO₂* + O* + O*) at about -6.7 eV in r²SCAN+rVV10, below the bound molecule and every product on the surface that is given. No path to it is given, so the molecule may be held more firmly than these values and rates suggest.", "One of its paths starts from a minimum at about -5.3 eV in r²SCAN+rVV10, which lies below the bound molecule but wasn't counted as whole. A molecule that settles there is held more firmly, and may face higher barriers, than is given."]}}, "SiOCH": {"cell": "1.45 nm², 109 atoms before the gas, 1×1 k-points and 540 eV", "doubts": ["Some of these results are doubtful; see the notes after them."], "whole_molecule": {"held_by": "1 hydrogen bond between its O and the face's H", "shortest_distances_Å": {"its O to the face's H": 2.04}, "bader_charge_of_the_bound_molecule_e": -0.03, "binding_energy_eV": {"r²SCAN+rVV10": -0.6, "rev-vdW-DF2": -0.48, "optB88-vdW": -0.69, "HSE06-D3(BJ)": -0.7, "ωB97M-V": -0.58, "spread": "0.22 eV (37%)"}, "vibrations": "calculated", "desorption": {"log10_prefactor_per_second_at_250_C": 15.4, "log10_rate_constant_per_second": {"r²SCAN+rVV10": [9.5, 10.7, 11.4], "rev-vdW-DF2": [11.0, 11.9, 12.5], "optB88-vdW": [8.5, 9.8, 10.7], "HSE06-D3(BJ)": [8.4, 9.8, 10.6], "ωB97M-V": [9.8, 10.9, 11.6], "spread": [2.6, 2.1, 1.9]}}}, "fastest_reaction_by_r²SCAN+rVV10_at_250_C": {"equation": "C–H* + RuO₄ → C–(RuO₄·H)*", "doubts": ["Some of these results are doubtful; see the notes after them."], "sort": "addition of the face's C–H to two of its oxo ligands", "lengths_at_its_top_Å": {"C–H, parting": 1.49, "H–O, forming": 1.12, "O–C, forming": 2.27}, "bader_charge_of_the_gas's_atoms_at_its_end_e": -1.21, "reaction_energy_eV": {"r²SCAN+rVV10": -1.36, "rev-vdW-DF2": -1.07, "optB88-vdW": -1.23, "HSE06-D3(BJ)": -2.16, "ωB97M-V": -2.54, "spread": "1.47 eV (108%)"}, "vibrations": "calculated", "log10_prefactor_per_second_at_250_C": 11.5, "notes_on_the_results": {"doubts": ["Its reaction energy is that of a lower form of the product, to which no way was calculated."]}}, "other_reactions": [{"equation": "O–H* + RuO₄ → O–RuO₃(OH)*", "r²SCAN+rVV10": {"reaction_energy_eV": 0.54}, "notes_on_the_results": {"doubts": ["At 250 °C its product mostly falls back."]}}], "notes_on_the_results": {"doubts": ["The search for poses also met a reacted state at about -1.7 eV in r²SCAN+rVV10, below the bound molecule and every product on the surface that is given. No path to it is given, so the molecule may be held more firmly than these values and rates suggest."]}}}, "inhibitor_on_the_clean_surfaces": {"Ru(0001)": {"doubts": ["Some of these results are doubtful; see the notes after them."], "whole_molecule": {"held_by": "2 bonds between its S and the face's Ru", "shortest_distances_Å": {"its S to the face's Ru": 2.3}, "bader_charge_of_the_bound_molecule_e": -0.07, "binding_energy_eV": {"r²SCAN+rVV10": -2.66, "rev-vdW-DF2": -2.24, "optB88-vdW": -2.25, "spread": "0.42 eV (16%)"}, "vibrations": "calculated", "desorption": {"log10_prefactor_per_second_at_250_C": 20.3, "log10_rate_constant_per_second": {"r²SCAN+rVV10": [-11.7, -5.6, -1.4], "rev-vdW-DF2": [-6.7, -1.5, 1.9], "optB88-vdW": [-6.8, -1.6, 1.9], "spread": [5.0, 4.1, 3.3]}}}, "fastest_reaction_by_r²SCAN+rVV10_at_250_C": {"equation": "OctSH → C₈H₁₇S* + H*, by S–H scission", "doubts": ["Some of these results are doubtful; see the notes after them."], "sort": "scission of its S–H bond", "bader_charge_of_the_gas's_atoms_at_its_end_e": -0.61, "reaction_energy_eV": {"r²SCAN+rVV10": -3.98, "rev-vdW-DF2": -3.48, "optB88-vdW": -3.44, "spread": "0.54 eV (14%)"}, "vibrations": "calculated", "notes_on_the_results": {"doubts": ["No barrier was found on the path to its product, so its rate is an upper limit.", "Its reaction energy is that of a lower form of the product, to which no way was calculated."]}}, "other_reactions": [{"equation": "OctSH → C₈H₁₇S* + H*, by C–H scission", "doubts": ["Some of these results are doubtful; see the notes after them."], "r²SCAN+rVV10": {"reaction_energy_eV": -2.89}, "notes_on_the_results": {"doubts": ["Its reaction energy is that of a lower form of the product, to which no way was calculated."]}}], "notes_on_the_results": {"doubts": ["The bound molecule comes within 2.2 Å of its periodic image, so its energy includes that contact."]}}, "SiOCH": {"cell": "2.90 nm², 218 atoms before the gas, 1×1 k-points and 540 eV", "whole_molecule": {"held_by": "1 hydrogen bond between its S and the face's H", "shortest_distances_Å": {"its S to the face's H": 2.23}, "bader_charge_of_the_bound_molecule_e": 0.05, "binding_energy_eV": {"r²SCAN+rVV10": -0.89, "rev-vdW-DF2": -0.84, "optB88-vdW": -1.14, "HSE06-D3(BJ)": -1.01, "ωB97M-V": -0.92, "spread": "0.30 eV (34%)"}, "vibrations": "calculated", "desorption": {"log10_prefactor_per_second_at_250_C": 18.7, "log10_rate_constant_per_second": {"r²SCAN+rVV10": [9.5, 11.3, 12.5], "rev-vdW-DF2": [10.1, 11.7, 12.8], "optB88-vdW": [6.5, 8.8, 10.4], "HSE06-D3(BJ)": [8.0, 10.1, 11.5], "ωB97M-V": [9.1, 11.0, 12.2], "spread": [3.6, 2.9, 2.4]}}}, "fastest_reaction_by_r²SCAN+rVV10_at_250_C": {"equation": "OH* + OctSH → C₈H₁₇S* + H₂O", "sort": "condensation of its S–H with the face's O–H group", "lengths_at_its_top_Å": {"S–H, parting": 1.75, "Si–O, parting": 1.8, "H–O, forming": 1.13, "Si–S, forming": 2.4}, "reaction_energy_with_the_by_product_in_the_gas_eV": {"r²SCAN+rVV10": 0.14, "rev-vdW-DF2": 0.12, "optB88-vdW": -0.17, "HSE06-D3(BJ)": -0.08, "ωB97M-V": 0.02, "spread": "0.31 eV (221%)"}, "desorption_barrier_of_the_by_product_eV": {"r²SCAN+rVV10": 0.22, "rev-vdW-DF2": 0.13, "optB88-vdW": 0.17, "HSE06-D3(BJ)": 0.13, "ωB97M-V": 0.15, "spread": "0.09 eV (41%)"}, "vibrations": "calculated", "log10_prefactor_per_second_at_250_C": 11.2}, "other_reactions": [{"equation": "OctSH → C₈H₁₇S* + H*, by S–H scission, opening one of the face's Si–O bonds", "r²SCAN+rVV10": {"reaction_energy_eV": -0.59}, "notes_on_the_results": {"doubts": ["At 250 °C its product mostly falls back."]}}]}}, "inhibitor_layers": {"Ru(0001)": {"form": "a layer of C₈H₁₇S from OctSH, held by S–Ru bonds (OctSH → C₈H₁₇S* + ½ H₂)", "molecules_in_the_cell": 9, "molecules_per_nm2": 5.7, "height_Å": 13.1, "bonds_to_the_face": {"S–Ru": {"for_each_molecule": 3.0, "mean_Å": 2.38}}, "share_of_the_face_hidden_from_above": 0.99, "widest_opening_from_above_Å": 0.4, "widest_opening_with_one_missing_Å": 2.5, "energy_of_adding_the_first_eV": {"r²SCAN+rVV10": -3.48, "rev-vdW-DF2": -3.05, "optB88-vdW": -3.08, "spread": "0.43 eV (12%)"}, "loss_by_heat": {"equation": "C₈H₁₇S* → C₈H₁₇* + S*", "doubts": ["Some of these results are doubtful; see the notes after them."], "reaction_energy_eV": {"r²SCAN+rVV10": 0.49, "rev-vdW-DF2": 0.42, "optB88-vdW": 0.37, "spread": "0.12 eV (24%)"}, "vibrations": "calculated and estimated", "log10_rate_of_crossing_its_top_per_molecule_per_second": {"r²SCAN+rVV10": [4.2, 6.0, 7.1], "rev-vdW-DF2": [5.4, 6.9, 7.9], "optB88-vdW": [5.4, 6.9, 8.0], "spread": [1.2, 0.9, 0.9]}, "notes_on_the_results": {"doubts": ["By r²SCAN+rVV10 at 250 °C its product mostly falls back, so its rate of crossing is an upper limit on its decomposing by this path.", "In C₈H₁₇S* → C₈H₁₇* + S* nothing was followed to the gas. Its products lie where the path ended, which may be far above their lowest places. So the molecule may decompose nearly as fast as it crosses that top.", "The layer is crowded, in that its weakest molecule gains 1.1 eV less than a lone one in r²SCAN+rVV10. Any one molecule's loss can relieve that, so a fast loss may only thin the layer."]}}, "loss_by_H₂": {"equation": "C₈H₁₇S* + H₂ → OctSH + H*", "doubts": ["Some of these results are doubtful; see the notes after them."], "note": "In r²SCAN+rVV10 its top is crossed far faster than this, and the rate is set by the escape of what leaves.", "reaction_energy_with_the_by_product_adsorbed_eV": {"r²SCAN+rVV10": 0.52, "rev-vdW-DF2": 0.64, "optB88-vdW": 0.72, "spread": "0.20 eV (38%)"}, "reaction_energy_with_the_by_product_in_the_gas_eV": {"r²SCAN+rVV10": 2.8, "rev-vdW-DF2": 2.68, "optB88-vdW": 3.17, "spread": "0.49 eV (17%)"}, "vibrations": "calculated", "log10_rate_per_molecule_per_second": {"r²SCAN+rVV10": [-23.6, -16.1, -11.8], "rev-vdW-DF2": [-21.1, -15.0, -10.9], "optB88-vdW": [-26.8, -19.6, -14.8], "spread": [5.7, 4.6, 3.9]}, "notes_on_the_results": {"doubts": ["This is of H₂'s binding. No bound state of the whole molecule was found.", "The layer is crowded, in that its weakest molecule gains 1.1 eV less than a lone one in r²SCAN+rVV10. Any one molecule's loss can relieve that, so a fast loss may only thin the layer."]}}}, "SiOCH": {"no_layer": "No layer was built, since by r²SCAN+rVV10 the whole molecule leaves within a second even at 100 °C, and no reaction that was found would leave a lasting product within an hour at 1 kPa and up to 400 °C."}}, "precursor_on_a_full_layer": {"Ru(0001)": {"note": "These take the layer as given, though r²SCAN+rVV10 doesn't show it to stay at 150 or 250 or 350 °C.", "doubts": ["Some of these results are doubtful; see the notes after them."], "whole_molecule": {"held_by": "the charge that it has traded with the surface, with no bond or hydrogen bond, going by distances", "shortest_distances_Å": {"its Ru to an inhibitor's H": 3.01}, "height_of_its_Ru_above_the_undisturbed_layer's_highest_heavy_atom_Å": 1.9, "bader_charge_of_the_bound_molecule_e": -0.42, "binding_energy_eV": {"r²SCAN+rVV10": -0.78, "rev-vdW-DF2": -0.63, "optB88-vdW": -0.78, "spread": "0.15 eV (19%)"}, "vibrations": "estimated", "desorption": {"log10_prefactor_per_second_at_250_C": 15.4, "log10_rate_constant_per_second": {"r²SCAN+rVV10": [7.4, 9.0, 10.0], "rev-vdW-DF2": [9.3, 10.5, 11.2], "optB88-vdW": [7.4, 9.0, 10.0], "spread": [1.9, 1.5, 1.2]}}}, "other_reactions": [{"doubts": ["Some of these results are doubtful; see the notes after them."], "r²SCAN+rVV10": {"reaction_energy_eV": -2.82}, "notes_on_the_results": {"doubts": ["Its top is a constrained structure, and no saddle.", "Its top is a structure with the whole precursor held where its way in between the inhibitors was hardest in the learned potential. That top, and so the barrier, are those of getting in between the inhibitors, and not of the change in bonds.", "Other bonds changed too, or an inhibitor was pushed up, and the energies include that."]}}], "notes_on_the_results": {"doubts": ["The whole precursor binds more strongly once it has entered between the inhibitors, which is listed as a reaction.", "The bound precursor is partly or wholly an ion, with no bond to the face or the layer. Such ions repel, so this binding holds only for about one to a cell, and doesn't show that they would fill the sites. No hybrid checked that transfer of charge, which semilocal functionals tend to overstate."]}}}, "precursor_on_a_layer_with_one_molecule_missing": {"Ru(0001)": {"note": "These take the layer as given, though r²SCAN+rVV10 doesn't show it to stay at 150 or 250 or 350 °C.", "not_searched": ["No further reaction was searched, since in the learned potential the precursor reacts freely with the face itself."], "whole_molecule": {"held_by": "bonding of its O to the face's Ru", "shortest_distances_Å": {"its O to the face's Ru": 1.96}, "height_of_its_Ru_above_the_undisturbed_layer's_highest_heavy_atom_Å": -8.3, "bader_charge_of_the_bound_molecule_e": -1.58, "binding_energy_eV": {"r²SCAN+rVV10": -4.2, "rev-vdW-DF2": -3.7, "optB88-vdW": -3.74, "spread": "0.50 eV (12%)"}, "vibrations": "estimated", "desorption": {"log10_prefactor_per_second_at_250_C": 17.7, "log10_rate_constant_per_second": {"r²SCAN+rVV10": [-32.1, -22.5, -16.1], "rev-vdW-DF2": [-26.2, -17.8, -12.1], "optB88-vdW": [-26.6, -18.1, -12.4], "spread": [5.9, 4.7, 4.0]}}}, "notes_on_the_results": {"doubts": ["The search met a form of the layer that lies 0.45 eV below the one that it was given, and its energies count from that."]}}}, "comparison": {"about": "These are calculated steps on ideal slabs, and no forecast of whether or where a film grows, even where the methods agree. A rule that we built on such steps called 22 of 50 published cases of selective deposition rightly (44%), where always saying “no selectivity” gets 25. What follows comes from the same states as the rates above. The precursor's uptake is how often an empty site gains it for at least a second. Where the bound molecule stays that long, every collision is assumed to count, less any that a calculated saddle before that state turns back. Otherwise it's the collisions times the chance of its likeliest reaction that leaves its central atom there. It has a range where a product can fall back or carry that atom off, or where the whole molecule, if it ignored its neighbours, would fill most sites but leaves within a second, as the further step that uses that state up takes a second or no time. Where r²SCAN+rVV10 has a by-product leave within that second, its calculated exit is the further step, and gives no range. By our own criterion the inhibitor stays where a lone molecule takes the layer's form within 100 s at 100 Pa, and then can't return to the gas within a second. A form that loses an H to a metal, or an acidic one to a bare metallic nitride's N or a metal's adsorbed O (whose hop to the metal is assumed), stays instead unless it's over 0.2 eV uphill in free energy, with that H adsorbed or gone as H₂ at 0.1 Pa, and always where we lack the H's energy. The layer is then taken to be complete, unless heat removes one of its molecules, or takes one over the top of a scission on a metal (other than a β hydrogen's), within a second, which may only thin it, and the precursor then has no rate. Nor has it where a form that wouldn't last crosses such a top, or loses one of two fragments other than H, sooner than it returns to the gas. Otherwise, where no form stays the surface is taken to be clean, though a few molecules may still break there, and where only another form does, whose layer wasn't calculated, the precursor has no rate. A layer is full by our own cut-off on what a further molecule gains, and a missing molecule's site is as it was before the inhibitor came. Further bonds, cross-links and reactions of a molecule's leftover ligands are left out, and only a few sorts of loss were searched. A form that has given off a by-product is assumed not to return, though on a hydroxylated oxide it might, by taking a neighbouring OH's proton.", "the_inhibitor's_fate": {"Ru(0001)": {"r²SCAN+rVV10": ["thins or decomposes", "thins or decomposes", "thins or decomposes"], "rev-vdW-DF2": ["thins or decomposes", "thins or decomposes", "thins or decomposes"], "optB88-vdW": ["thins or decomposes", "thins or decomposes", "thins or decomposes"]}, "SiOCH": {"r²SCAN+rVV10": ["reacts too slowly to stay", "reacts too slowly to stay", "reacts too slowly to stay"], "rev-vdW-DF2": ["reacts too slowly to stay", "reacts too slowly to stay", "reacts too slowly to stay"], "optB88-vdW": ["reacts too slowly to stay", "reacts too slowly to stay", "reacts too slowly to stay"], "HSE06-D3(BJ)": ["reacts too slowly to stay", "reacts too slowly to stay", "reacts too slowly to stay"], "ωB97M-V": ["reacts too slowly to stay", "reacts too slowly to stay", "reacts too slowly to stay"]}}, "log10_of_the_precursor's_uptake_on_Ru(0001)_over_that_on_SiOCH": {"without the inhibitor": {"r²SCAN+rVV10": [13.2, 11.5, 10.2], "rev-vdW-DF2": [13.8, 11.9, 10.6], "optB88-vdW": [12.0, 10.5, 9.5], "spread": [1.8, 1.4, 1.1]}}, "at_250_C": {"the inhibitor": "By r²SCAN+rVV10, on Ru(0001) the inhibitor thins or decomposes, and on SiOCH it reacts too slowly to stay. On Ru(0001) heat breaks up a better-held molecule of the layer in very roughly 10^-6 s (C₈H₁₇S* → C₈H₁₇* + S*, +0.5 eV), though its fragments may rejoin. What that leaves can differ from the calculated gap.", "without the inhibitor": "By r²SCAN+rVV10, on Ru(0001) the precursor binds by 4.8 eV and stays, and is assumed to be taken up at every collision, which is an upper limit, as any barrier on its way in is left out. On SiOCH the precursor is taken up by reacting (C–H* + RuO₄ → C–(RuO₄·H)*), at about 10^-7 s⁻¹. On SiOCH a reaction whose path wasn't found could be faster. Its calculated uptake is at least tenfold faster on Ru(0001) by all 3 methods."}}, "run_times": {"about": "Measured hours of all the calculations that this pair draws on, most of which other records share. A card is a GPU.", "programs": ["dft", "dft", "PET-MAD-S 1.6.0", "dft-python", "simple-dftd3 1.7"], "r²SCAN+rVV10": {"core_hours": 3114.25}, "rev-vdW-DF2": {"core_hours": 461.99}, "optB88-vdW": {"core_hours": 406.33}, "HSE06-D3(BJ)": {"core_hours": 52.37, "card_hours": 0.05}, "ωB97M-V": {"core_hours": 172.07, "card_hours": 0.11}, "searches, and other runs": {"core_hours": 1155.57, "card_hours": 0.23}}}